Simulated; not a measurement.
{"formula": "PbGa2O4", "space_group": "Ama2", "property": "elastic stiffness", "method": {"name": "r²SCAN, from the stresses under strains of about 1% with the atoms relaxed, at 0 K", "program": "dft", "known_error": "In our tests of r²SCAN on semiconductors and insulators without moments, the bulk modulus was typically 6% from the measured one (167 crystals), and the shear modulus 4%, mostly too high (57)."}, "notes": ["The constants are the independent ones, in Voigt's notation, with x along a and y in the plane of a and b.", "The first three moduli are a polycrystal's, as Hill's means of Reuss's and Voigt's bounds, and they give the sound speeds and the Debye temperature. The hydrostatic bulk modulus is a single crystal's, in the limit of zero pressure. The minimum conductivity is Cahill's estimate of what vibrations alone would carry in the same solid fully disordered, at high temperature, and isn't the crystal's.", "An elastically stable crystal can still have unstable vibrations.", "The values leave out spin–orbit coupling.", "The remaining notes are on the crystal's structure and ground state.", "The gap in r²SCAN is typically 20 to 30% too narrow, by our tests.", "With spin–orbit coupling a gap in r²SCAN is usually too narrow, so it needn't be nearer the real one than the gap without."], "structure": {"cell": {"a": 8.587, "b": 9.433, "c": 5.236}, "sites": [["Pb", "4b", 0.25, 0.028, 0], ["Ga", "8c", 0.0524, 0.1726, 0.4635], ["O", "4a", 0, 0, 0.3268], ["O", "4b", 0.25, 0.1898, 0.3223], ["O", "8c", 0.0608, 0.1839, 0.8125]], "relaxed_in": "r²SCAN", "starting_structure": "a measured one from the Crystallography Open Database"}, "values": {"bulk_modulus_GPa": 66.7, "shear_modulus_GPa": 34.1, "young_modulus_GPa": 87.5, "poisson_ratio": 0.28, "elastically_stable": true, "elastic_constants_GPa": {"C11": 113, "C12": 41.5, "C13": 37.2, "C22": 105, "C23": 43.7, "C33": 142, "C44": 24.2, "C55": 38.1, "C66": 33.2}, "density_g_per_cm3": 6.43, "hydrostatic_bulk_modulus_GPa": 66.3, "bulk_modulus_bounds_GPa": [66.3, 67.2], "shear_modulus_bounds_GPa": [33.4, 34.9], "universal_anisotropy_index": 0.25, "bulk_over_shear_modulus": 1.95, "young_moduli_along_x_y_z_GPa": [92.9, 82.6, 120], "linear_compressibilities_along_x_y_z_per_TPa": [5.5, 5.77, 3.81], "longitudinal_sound_speed_km_per_s": 4.18, "transverse_sound_speed_km_per_s": 2.3, "mean_sound_speed_km_per_s": 2.57, "debye_temperature_K": 309, "minimum_lattice_thermal_conductivity_W_per_m_K": 0.8}, "ground_state": {"method": "r²SCAN", "program": "dft", "energy_above_hull_meV_per_atom": 1, "magnetic_order": "none"}, "run_times": {"this_property": ["r²SCAN relaxation in a fixed cell for the elastic constants, 6 runs (14 atoms, 108 k-points): from 44 s to 2.1 min (both of those: 5 steps) on 4 vCPUs, summing to 7.8 min.", "r²SCAN relaxation in a fixed cell for the elastic constants (14 atoms, 108 k-points, 5 steps): 12 s on 16 vCPUs (AMD EPYC).", "Together these used 34 vCPU-minutes."]}}